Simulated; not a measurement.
{"formula": "AcScO2Se", "space_group": "P4mm", "property": "effective masses", "method": {"name": "r²SCAN without spin–orbit coupling or phonons, as the bare bands' conductivity masses, averaged over each edge's carriers at 300 K", "program": "The DFT code and BoltzTraP2 26.3.1", "known_error": "In our tests against HSE06 with spin–orbit coupling, r²SCAN's mean masses were 8% off for the electrons of 12 semiconductors and 13% off for the holes of nine, which were mostly too light."}, "notes": ["A carrier's mass is the harmonic mean over directions.", "The distance to the next band is the least at one k-point, among the states within 0.1 eV of the edge.", "Spin–orbit coupling on its heavy atoms can change the masses markedly.", "The remaining notes are on the crystal's structure and ground state.", "The gap in r²SCAN is typically 20 to 30% too narrow, by our tests.", "With spin–orbit coupling a gap in r²SCAN is usually too narrow, so it needn't be nearer the real one than the gap without."], "structure": {"cell": {"a": 4.073, "c": 6.166}, "sites": [["Sc", "1a", 0, 0, 0], ["Ac", "1b", 0.5, 0.5, 0.3365], ["O", "2c", 0.5, 0, 0.0978], ["Se", "1a", 0, 0, 0.5756]], "relaxed_in": "r²SCAN", "starting_structure": "a calculated one from the Alexandria database"}, "values": {"electron_mass_mₑ": 0.76, "electron_masses_by_direction_mₑ": {"in the ab plane": 3.0, "along c": 0.31}, "electron_density_of_states_mass_mₑ": 1.5, "effective_density_of_conduction_states_at_300_K_per_cm3": 4.6e+19, "conduction_bottom_at": "M", "distance_to_the_next_conduction_band_eV": 0.76, "hole_mass_mₑ": 1.1, "hole_masses_by_direction_mₑ": {"in the ab plane": 0.79, "along c": 4.7}, "hole_density_of_states_mass_mₑ": 2.3, "effective_density_of_valence_states_at_300_K_per_cm3": 8.8e+19, "valence_top_at": "Z", "distance_to_the_next_valence_band_eV": 0.0}, "ground_state": {"method": "r²SCAN", "program": "dft", "energy_above_hull_meV_per_atom": 75, "magnetic_order": "none"}, "notes_on_the_results": {"notes": ["Two bands meet at the valence top, to within 5 meV."]}, "run_times": {"this_property": ["r²SCAN single point with band energies, 6 runs (5 atoms, 96 k-points): from 10 s (bands at 60 k-points) to 50 s (bands at 320 k-points) on 4 vCPUs (Intel Xeon), summing to 3.1 min.", "BoltzTraP2, band interpolation and Boltzmann transport (5 atoms, 3 bands, 719 irreducible k-points): 35 s on 4 vCPUs (AMD EPYC).", "Together these used 15 vCPU-minutes."]}}